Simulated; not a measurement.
{"formula": "BaMoO4", "space_group": "I4_1/a", "property": "the elastic constants, and the bulk, shear and Young's moduli", "method": {"name": "small strains, starting from the crystal as relaxed in optB86b-vdW", "program": "VASP 6.6.1", "run_in": "optB86b-vdW", "as_run": ["VASP strained the relaxed crystal, in optB86b-vdW."], "in_general": "The cell is strained slightly along each independent direction, its atoms are relaxed, and the elastic constants are read from the stresses, in the ground state's own method and magnetic order. The moduli are Hill's means for a dense polycrystal at 0 K. They say how a perfect crystal gives at first, and nothing of when it yields or breaks. Our DFT code, VASP or ABINIT gives the forces and stresses, and our own scripts fit the constants to them. Outside our DFT code they also relax the atoms, and they correct VASP's stress for its cutoff."}, "notes": ["VASP strained the relaxed crystal, in optB86b-vdW."], "structure": {"origin_choice": 2, "cell": {"a": 5.597, "c": 12.741}, "sites": [["Ba", "4a", 0, 0.25, 0.125], ["Mo", "4b", 0, 0.25, 0.625], ["O", "16f", 0.1227, 0.0159, 0.703]], "relaxed_in": "optB86b-vdW", "starting_structure": "a measured one from the Crystallography Open Database"}, "values": {"bulk_modulus_in_GPa": 64, "shear_modulus_in_GPa": 26, "Young's_modulus_in_GPa": 68}, "notes_on_the_results": {"notes": ["Elastic constants in GPa (atoms relaxed under strains of about 1%, x along a and y in the plane of a and b): C₁₁ = 97.3, C₁₂ = 56.9, C₁₃ = 45.3, C₃₃ = 86.0, C₄₄ = 28.7, C₆₆ = 34.9, C₁₆ = −11.6.", "A polycrystal, by Hill's mean: bulk modulus 63.5 GPa, shear modulus 25.7 GPa, Young's modulus 67.9 GPa, Poisson's ratio 0.32."]}, "run_times": {"this_calculation": ["The learned potential PET-OMat, finite-difference Hessian to precondition DFT's relaxation, 5 runs (12 atoms): 9 to 11 s each on 4 vCPUs (Intel Xeon), summing to 50 s.", "VASP, optB86b-vdW relaxation in a fixed cell for the elastic constants, 5 runs (12 atoms, 128 k-points): from 2.8 min (2 steps) to 10 min (4 steps) on 16 vCPUs (AMD EPYC), summing to 34 min.", "Together these used 9.1 vCPU-hours."]}}